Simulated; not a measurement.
{"title": "On bare rutile SnO₂(110), one Sn atom takes 3 SCH₃", "sort": "removal by an acid", "process": "A model of a step in thermal atomic layer etching. Materials and reagents are varied systematically, so this pair needn't be a known or workable etch.", "surface": "bare rutile SnO₂(110). The reacting atom is one of the top Sn atoms, chosen for its low coordination. It starts with 5 O as neighbours.", "notation": "Each energy is that of its equation's right side less the left, so it's negative where energy is released. What isn't in square brackets is a gas.", "series": [{"series": "On oxides, a metal atom takes 3 SCH₃", "what_changes": "the surface", "here": "bare rutile SnO₂(110)"}, {"series": "On the (110) face of a rutile dioxide, a metal atom takes 3 SCH₃", "what_changes": "the compound", "here": "SnO₂"}, {"series": "On bare rutile SnO₂(110), one Sn atom takes 3 of an anionic ligand", "what_changes": "the ligand", "here": "SCH₃"}, {"series": "On bare rutile SnO₂(110), one Sn atom takes one SCH₃ after another", "what_changes": "their number", "here": 3}], "method": {"slab": "The slab was cut from the bulk crystal, with 4 trilayers, of which the lowest 2 are held. Its back is bare and relaxed. For this record DFT relaxed all but the 72 held atoms of the slab's 144 (Sn₄₈O₉₆), in a periodic cell of 11.71 by 11.71 Å at 70° (1.29 nm²) that is 32.5 Å high.", "dft": "Plane-wave PAW DFT in our DFT code, with a cutoff of 570 eV (around which the plane waves fade out), the Γ point alone, Gaussian smearing of 0.02 eV and a dipole correction. Each gas is one molecule in a box, at the same cutoff. Structures were converged on r²SCAN+rVV10's own forces, to 0.03 eV/Å unless a doubt says otherwise, by our optimiser, in which a learned potential only chooses the next point. Each energy is then a single point with a search for lower electronic states, magnetic ones included. The values in HSE06-D3(BJ), rev-vdW-DF2, RPBE and ωB97M-V are such single points on r²SCAN+rVV10's structures, and not those methods' own minima or saddles. RPBE has no dispersion term, so can put a state that dispersion binds, as it does a large adsorbed molecule, far too high.", "search": "Each changed surface was searched with the potential PET-MAD-S 1.6, learned from r²SCAN without spin, with D3(BJ) added, in 480 to 528 relaxations from random starts, short hot dynamics, ligands placed anew, hops of anions and hops of protons. Only forms in which every ligand is whole and bonded to the reacting atom, and no other metal atom has moved by over 1.6 Å, were counted. Those counts include a deeper search, from new starts and with more moves of anions, for the surface with 2 SCH₃ on its Sn atom and 2 H on its O atoms and the surface with 3 SCH₃ on its Sn atom and 3 H on its O atoms. More starts were then made from these states' forms and their relatives' (with other ligands, or more or fewer, on this slab or a like one), and most were first relaxed and ranked with a second learned potential. Such a start led DFT to the given form of [the surface with 3 SCH₃ on its Sn atom and 3 H on its O atoms]. This record's counts and times leave out that ranking, and the starts that weren't kept. Molecules' shapes and spins were searched with the learned potential OrbMol-v2. DFT relaxed the lowest one or few of each, and its own lowest is given. A lower form may exist."}, "known_errors": ["This sort missed our check against whether acetylacetone etches oxide powders continuously, a little or not at all, which tests only an order. Over 9 cases, the energy of an atom's whole removal from one flat face in r²SCAN+rVV10 put 7 of 20 like pairs (35%) in the measured order, where the mark was 75% and chance gives 50%. So these energies alone don't tell which oxides an acid etches. No other acid was tested. Split afterwards, 4 of 6 pairs of one valence were right, but only 3 of the other 14. The likely reason is that these energies lack the entropy of the gas that is used up, and so favour a metal that takes more ligands.", "A search with twice the effort and another seed led DFT to a form of one of the changed surfaces over 0.1 eV lower in 11 of 46 repeated cases (by up to 1.33 eV). Those repeats were made without any deeper search. On halides, slabs with 1.5 to 2.1 times the atoms changed 12 cases' energies by 0.076 eV on average (2.1% of their mean size), and by at most 0.22. VASP, on the same structures and where it found the same total moments, changed 26 cases' energies by 0.035 eV on average (1.3% of their mean size), and by at most 0.18. A finer k-mesh changed 24 cases' energies by 0.007 eV on average (0.2% of their mean size), and by at most 0.08.", "With two or more ligands on the atom, one search alone can miss a far lower form. ", "Molecules and crystals passed our check of the changes between like cases, against measured or tabulated enthalpies, which include the vibrations that these energies lack. r²SCAN+rVV10's mean errors, with their shares of the enthalpies' mean size, were 0.17 eV (5%) for 19 sublimations of halides, 0.10 eV (9%) for 13 gaseous dimers and adducts, 0.31 eV (33%) for 9 gas reactions that each exchange two to four F for Cl (half of it from InF₃ alone) and 0.33 eV (35%) for 4 reactions that form gaseous acetylacetonates. In the first two groups its values mostly lie above the enthalpies. On r²SCAN+rVV10's structures the four shares were 4, 8, 50 and 52% in HSE06-D3(BJ); 11, 10, 39 and 46% in rev-vdW-DF2; 43, 42, 41 and 53% in RPBE; 4, 5, 35 and 24% in ωB97M-V.", "Energies are electronic ones, extrapolated to no smearing, with no zero-point, thermal or entropy terms and no spin–orbit coupling. They hold for this slab and coverage, and the slab's size wasn't varied for this case.", "These are differences between minima. No barrier was calculated, nor any decomposition of the ligands, and each gas is the one written molecule, though some would condense or form larger ones."], "doubts": ["Binding on this face changes with the number of layers. On the bare slab, split water is bound about 0.1 eV (6%) more weakly than with five or six."], "values": [{"quantity": "energy to take up the last ligand from its acid", "definition": "[the surface with 2 SCH₃ on its Sn atom and 2 H on its O atoms] + CH₃SH → [the surface with 3 SCH₃ on its Sn atom and 3 H on its O atoms]", "eV": {"r²SCAN+rVV10": -1.5, "HSE06-D3(BJ)": -1.72, "rev-vdW-DF2": -1.22, "RPBE": -0.85}, "agreement": "The 3 methods with dispersion agree on the sign, and span 0.50 eV, or 33% of r²SCAN+rVV10's value. RPBE, without dispersion, has the same sign as r²SCAN+rVV10."}], "notes": ["In the search for the surface with 2 SCH₃ on its Sn atom and 2 H on its O atoms, the learned potential met a form 1.84 eV below its own lowest, in which a ligand broke up or bonded to another atom than a metal's, and which DFT didn't calculate. That form was passed over, so the state may be metastable.", "With 2 SCH₃, 1 proton lies under the surface, and no way there was calculated. So that state's energy isn't that of binding on top.", "In the search for the surface with 3 SCH₃ on its Sn atom and 3 H on its O atoms, the learned potential met a form 1.09 eV below the given one, in which a ligand broke up or bonded to another atom than a metal's, and which DFT didn't calculate. That form was passed over, so the state may be metastable.", "With 3 SCH₃, the Sn atom has moved 5.7 Å from its site, and is already partly removed."], "states": {"about": "All of these are r²SCAN+rVV10's, unless a key names another method. An atom's number is its place in the cell, and a bonded neighbour is any atom within about 1.3 times the sum of the covalent radii. A slab's gap and edges are those of the whole thin slab at its k-points, surface states and underside included, so they aren't the material's own. The dipole is the whole cell's, and is positive where its positive end is on top. Numbers differ from state to state. Positions are those of the reacting atom, its ligands and their bonded neighbours, or of the atoms around a vacancy, with the vacuum along +z.", "each": [{"state": "the starting surface", "formula": "Sn₄₈O₉₆", "bonded_neighbours_Å": {"Sn116": "O104 1.98, O127 2.05, O128 2.05, O134 2.05, O133 2.05"}, "bonds_that_tie_it_to_the_surface_Å": {"Sn116": [1.98, 2.05, 2.05, 2.05, 2.05]}, "bader_charges_e": {"Sn116": 2.53}, "gap_eV": {"r²SCAN+rVV10": 1.44, "HSE06-D3(BJ)": 2.43}, "band_edges_from_the_vacuum_eV": {"r²SCAN+rVV10": {"highest_filled": -7.84, "lowest_empty": -6.4}, "HSE06-D3(BJ)": {"highest_filled": -8.65, "lowest_empty": -6.22}}, "dipole_e_Å": -0.02, "positions_Å": "O104 12.41 4.58 15.33; Sn116 12.40 4.58 17.31; O127 10.38 4.69 17.60; O128 13.00 6.52 17.60; O133 11.81 2.64 17.60; O134 14.43 4.48 17.60"}, {"state": "the surface with 2 SCH₃ on its Sn atom and 2 H on its O atoms", "formula": "Sn₄₈C₂H₈S₂O₉₆", "other_starts_relaxed_by_dft_lie_higher_by_eV": [0.02, 0.05, 0.05], "bonded_neighbours_Å": {"Sn116": "O128 2.11, O133 2.14, O127 2.14, O134 2.18, S145 2.60, S151 2.67", "H150": "O104 0.98", "H156": "O142 0.97"}, "bonds_that_tie_it_to_the_surface_Å": {"Sn116": [2.11, 2.14, 2.14, 2.18]}, "ligands'_bonds_to_metal_atoms_Å": ["SCH₃: S145–Sn116 2.60, S145–Sn117 2.75", "SCH₃: S151–Sn115 2.69, S151–Sn116 2.67"], "rise_from_its_starting_place_Å": 0.86, "bader_charges_e": {"Sn116": 2.22, "S145": -0.39, "S151": -0.47, "sum over the ligands": -0.62}, "gap_eV": {"r²SCAN+rVV10": 1.22, "HSE06-D3(BJ)": 1.96}, "dipole_e_Å": 0.74}, {"state": "the surface with 3 SCH₃ on its Sn atom and 3 H on its O atoms", "formula": "Sn₄₈C₃H₁₂S₃O₉₆", "other_starts_relaxed_by_dft_lie_higher_by_eV": [0.68, 0.68, 0.74, 0.74], "bonded_neighbours_Å": {"Sn116": "O141 2.13, O140 2.15, O131 2.35, S153 2.39, S158 2.55, S148 2.56", "H145": "O143 0.96", "H146": "O133 0.97", "H147": "O104 0.98"}, "bonds_that_tie_it_to_the_surface_Å": {"Sn116": [2.13, 2.15, 2.35]}, "ligands'_bonds_to_metal_atoms_Å": ["SCH₃: S148–Sn116 2.56, S148–Sn119 2.60", "SCH₃: S153–Sn116 2.39", "SCH₃: S158–Sn116 2.55, S158–Sn120 2.60"], "rise_from_its_starting_place_Å": 2.58, "bader_charges_e": {"Sn116": 2.01, "S148": -0.44, "S153": -0.42, "S158": -0.42, "sum over the ligands": -1.0}, "gap_eV": {"r²SCAN+rVV10": 1.01, "HSE06-D3(BJ)": 1.78}, "band_edges_from_the_vacuum_eV": {"r²SCAN+rVV10": {"highest_filled": -6.13, "lowest_empty": -5.12}, "HSE06-D3(BJ)": {"highest_filled": -6.69, "lowest_empty": -4.91}}, "dipole_e_Å": 0.83, "positions_Å": "O104 12.41 4.57 15.37; Sn116 16.46 1.57 19.89; Sn119 16.26 -1.00 17.45; Sn120 18.95 0.88 17.47; O131 16.82 1.04 17.63; O133 11.83 2.52 17.75; O140 14.58 1.75 18.86; O141 16.92 3.38 18.88; O143 18.14 -3.64 18.90; H145 18.57 -4.22 19.53; H146 12.27 3.39 17.78; H147 12.11 5.10 16.14; S148 16.25 -0.98 20.05; C149 14.56 -1.36 20.59; H150 13.80 -0.75 20.11; H151 14.39 -2.42 20.39; H152 14.53 -1.20 21.67; S153 15.82 2.43 22.03; C154 14.83 3.85 21.45; H155 14.46 4.34 22.35; H156 14.00 3.52 20.84; H157 15.45 4.55 20.89; S158 18.91 0.89 20.06; C159 19.83 2.37 20.59; H160 20.89 2.16 20.42; H161 19.52 3.28 20.07; H162 19.66 2.48 21.66"}, {"state": "CH₃SH", "formula": "CH₄S", "bonded_neighbours_Å": {"H1": "S2 1.34"}, "bader_charges_e": {"H1": -0.06, "S2": 0.02}}]}, "run_times": ["r²SCAN+rVV10 relaxation in our DFT code, with the learned potential PET-MAD choosing the steps, 10 runs (144 to 162 atoms): 77 to 267 s each on 16 vCPUs (AMD EPYC, AMD EPYC 9755, Intel Xeon).", "r²SCAN+rVV10 single point in our DFT code, with a search for lower electronic states, 10 runs (144 to 162 atoms): 75 to 259 s each on 16 vCPUs (AMD EPYC, AMD EPYC 9755, Intel Xeon).", "search for low forms with the learned potential PET-MAD and D3(BJ), 7 runs (147 to 162 atoms): 1,362 to 4,263 s each on 16 vCPUs (AMD EPYC, Intel Xeon).", "search for low forms with the learned potential PET-MAD and D3(BJ) (144 atoms): 1,638 s on 32 vCPUs (Intel Xeon).", "rev-vdW-DF2 single point in our DFT code, with a search for lower electronic states, 3 runs (144 to 162 atoms): 55 to 184 s each on 16 vCPUs (AMD EPYC, AMD EPYC 9755).", "RPBE single point in our DFT code, with a search for lower electronic states, 3 runs (144 to 162 atoms): 53 to 123 s each on 16 vCPUs (AMD EPYC, AMD EPYC 9755).", "HSE06-D3(BJ) single point in our DFT code, with a search for lower electronic states (144 atoms): 14 s on one H200.", "ωB97M-V single point in our DFT code, with a search for lower electronic states (144 atoms): 31 s on one H200.", "HSE06-D3(BJ) single point in our DFT code, with a search for lower electronic states, 2 runs (156 to 162 atoms): 19 to 21 s each on one H100.", "ωB97M-V single point in our DFT code, with a search for lower electronic states (156 atoms): 39 s on one H100.", "search for a molecule's low forms with the learned potential OrbMol-v2 (6 atoms): 11 s on 8 vCPUs (AMD EPYC).", "r²SCAN+rVV10 relaxation of a molecule in our DFT code, with the learned potential OrbMol-v2 choosing the steps (6 atoms): 18 s on 16 vCPUs (AMD EPYC).", "r²SCAN+rVV10 single point of a molecule in our DFT code, with a search for lower electronic states (6 atoms): 41 s on 8 vCPUs (AMD EPYC).", "rev-vdW-DF2 single point of a molecule in our DFT code, with a search for lower electronic states (6 atoms): 25 s on 8 vCPUs (AMD EPYC).", "RPBE single point of a molecule in our DFT code, with a search for lower electronic states (6 atoms): 13 s on 8 vCPUs (AMD EPYC).", "HSE06-D3(BJ) single point of a molecule in our DFT code, with a search for lower electronic states (6 atoms): 25 s on 8 vCPUs (AMD EPYC).", "ωB97M-V single point of a molecule in our DFT code, with a search for lower electronic states (6 atoms): 85 s on 8 vCPUs (AMD EPYC)."]}